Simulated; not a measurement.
{"formula": "TiNb2Ir3", "space_group": "Cmmm", "property": "plasma frequency and Fermi velocity", "method": {"name": "r²SCAN", "program": "The DFT code and BoltzTraP2 26.3.1", "known_error": "In our tests on 28 metals, its plasma frequencies missed the measured ones by 13% in the median and were mostly too high, most of all in the magnets Fe and FeSn, at 1.7 and 2.6 times the measured."}, "notes": ["The sums over the Fermi surface are at 300 K, without spin–orbit coupling. The plasma frequency is Drude's, unscreened. All electrons are taken to have one mean free path λ, which isn't calculated. Correlations that make electrons heavier are left out."], "caution": "Some of these results are doubtful; see the notes after them.", "structure": {"cell": {"a": 4.092, "b": 12.277, "c": 7.437}, "sites": [["Ti", "4i", 0, 0.331, 0], ["Nb", "2a", 0, 0, 0], ["Nb", "2d", 0, 0, 0.5], ["Nb", "4j", 0, 0.3337, 0.5], ["Ir", "4l", 0, 0.5, 0.2371], ["Ir", "8n", 0, 0.1673, 0.2348]], "relaxed_in": "r²SCAN", "starting_structure": "a calculated one from the Alexandria database"}, "values": {"plasma_frequency_eV": 5.29, "rms_fermi_velocity_1e5_m_per_s": 4.55, "resistivity_times_mean_free_path_1e-16_ohm_m2": 9.37, "lowest_plasma_frequency_eV": 4.14, "highest_plasma_frequency_eV": 5.8, "resistivity_times_mean_free_path_along_best_axis_1e-16_ohm_m2": 7.67, "resistivity_times_mean_free_path_along_worst_axis_1e-16_ohm_m2": 15.5}, "ground_state": {"method": "r²SCAN", "program": "dft", "energy_above_hull_meV_per_atom": 41, "magnetic_order": "none"}, "notes_on_the_results": {"notes": ["The plasma frequency is 5.80 eV along a, 5.76 along b and 4.14 along c, with a root mean square of 5.29. On their own k-mesh, these sums have 0.81 states per eV and atom at the Fermi level.", "The resistivity times λ is 7.67 × 10⁻¹⁶ Ω m² along a, 7.97 along b and 15.5 along c, with a harmonic mean of 9.37.", "A check of the slopes at some points suggests that the interpolation makes the plasma frequency about 3% too low."]}, "run_times": {"this_property": ["r²SCAN single point with band energies, 26 runs (12 atoms, 240 k-points): from 6 s (bands at 83 k-points) to 58 s (bands at 867 k-points) on 16 vCPUs, summing to 14 min.", "BoltzTraP2, band interpolation and Boltzmann transport, 4 runs (12 atoms): from 5 s (12 bands, 83 irreducible k-points) to 16 s (12 bands, 1,326 irreducible k-points) on 4 vCPUs (AMD EPYC), summing to 37 s.", "BoltzTraP2, band interpolation and Boltzmann transport, 2 runs (12 atoms): 51 s (12 bands, 3,678 irreducible k-points) and 6.8 min (13 bands, 10,409 irreducible k-points) on 32 vCPUs (Intel Xeon).", "Together these used 7.7 vCPU-hours."]}}